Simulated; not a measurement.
{"step": "(CH3)2NNH2* → CH3N(CH2)NH2* + H*", "face": "W(110)", "about": "Part of a network of reactions for the thermal atomic layer deposition of W on itself. The slab was cut from the crystal at rev-vdW-DF2's lattice (a = 3.172 Å), and is 6.7 Å thick, with its lowest 50% of atoms held. In rev-vdW-DF2's tests of this slab with Cl, CO and an adatom, a finer k-mesh than the energies' moved an energy of adsorption by up to 0.04 eV (2.1%), a wider cell (where the site was the same) by 0.010 eV (0.5%), and more held layers by 0.02 eV (0.8%), where the percentages are of those energies' mean size.", "method": "Plane-wave PAW DFT in our DFT code. rev-vdW-DF2 made the structures and vibrations, from starts that learned potentials proposed, and r²SCAN+rVV10, optB88-vdW and RPBE are single points on those structures. optB88-vdW is close kin to rev-vdW-DF2, so their agreement shows little, and RPBE has no dispersion, so it binds large fragments too weakly. A star marks what is adsorbed. Each fragment is alone in its cell on a clean face, where a film that grows is crowded and rough. Energies are electronic, with no zero-point energy unless they say so. The slab is W64, with its lowest 32 atoms held, in a cell of 1.14 nm² by 25 Å, with a dipole correction. Its k-mesh is 3×3 for structures and 3×3 for energies, which are extrapolated from a Gaussian smearing of 0.2 eV. Each energy had a search for lower electronic states. rev-vdW-DF2's also tested for a magnet, and the other methods have spin only where it found one. Wavenumbers are with the slab held still, so by the reduced mass the stretch of a bond to one of its atoms is too low, by up to about half where that atom is much the lighter. Reactants and products are each at their lowest found, and apart, from runs that aren't among those timed here. Free molecules and solids were relaxed in rev-vdW-DF2 too, in cells and meshes of their own, and each method has one cutoff for them and the slab. Atoms count as bonded within 1.22 times the sum of their covalent radii plus 0.1 Å, and hollows of different stacking aren't told apart.", "search": "The learned potential PET-MAD began 18 scans and 40 guesses with the bonds half made, and refined the lowest, which it also tried at 24 other places. Another learned potential climbed from 32 copies of the lowest tops. DFT tried 2 of the lowest paths, and a lower one may exist. Moves between sites and conformers are taken to be faster than the step. One calculator jumped between all these structures, which is the likely cause of any warning on its trajectory's energy.", "known_errors": ["Against 15 barriers of small molecules on Ru, Rh, Ir and NiAl, derived from measurements (three are those of functionals that match molecular beams, one of them RPBE), the mean absolute error was 0.41 eV (46% of the mean size) in rev-vdW-DF2, 0.50 (55%) in r²SCAN+rVV10, 0.35 (39%) in optB88-vdW and 0.16 (18%) in RPBE. On average rev-vdW-DF2 put the 7 from the gas 0.56 eV (77%) too low, the 5 splittings on the surface 0.29 eV (31%) too low and the 3 recombinations 0.28 eV (22%) too high. In rev-vdW-DF2, 29 differences between them of over 0.2 eV (0.87 on average) were 58% off, and 86% had the right sign. So rev-vdW-DF2 missed our pass mark (0.2 eV and 25%, with differences under 50% off and 85% right in sign). RPBE met it. Trends between faces are barely tested. No measured case had a halogen, a precursor or a large ligand, or was on Mo or a silicide.", "A random 162 steps were searched again on PET-MAD alone, about three times as hard and from another seed. In rev-vdW-DF2 its top was over 0.1 eV lower (about 14% of a typical barrier) in 24, and that much higher in 11. Only 10 of the lower ones were converged saddles that lead to the products, and those were at most 0.5 eV lower.", "As a test of the program alone, VASP made r²SCAN+rVV10 single points on the same structures for 1099 steps of smaller fragments without spin. Its barriers differed from our DFT code's by a mean 0.004 eV (0.6% of their mean size), and by at most 0.03."], "outcome": "The top is a saddle that was converged on DFT's forces, with a negative curvature along its mode. DFT relaxations from its two sides gave the structures before and after it. Those could stop at 0.05 eV/Å, so either may be a shelf and no true minimum.", "top_above_the_reactants_eV": {"rev-vdW-DF2": 0.47, "r²SCAN+rVV10": 0.46, "optB88-vdW": 0.57, "RPBE": 0.59, "range": "0.13 eV, 25% of their mean size (0.11 eV without RPBE)"}, "top_above_the_free_molecule_eV": {"rev-vdW-DF2": -1.41, "r²SCAN+rVV10": -1.67, "optB88-vdW": -1.31, "RPBE": -0.12, "range": "1.55 eV, 137% of their mean size (0.36 eV without RPBE)", "signs": "agree"}, "reaction_energy_eV": {"rev-vdW-DF2": -0.87, "r²SCAN+rVV10": -1.06, "optB88-vdW": -0.75, "RPBE": -0.69, "range": "0.37 eV, 44% of their mean size (0.31 eV without RPBE)", "signs": "agree"}, "rates": {"about": "By transition-state theory, at kT/h over the highest in free energy of the top and the two sides, with no tunnelling, diffusion or count of equivalent paths. Where two fragments meet, a constant is per site, and is to be multiplied by both coverages. The adsorbate's atoms vibrate harmonically on a rigid slab, with imaginary modes and those under 50 cm⁻¹ raised to that, which understates the entropy of what is loosely bound.", "°C": [200, 300, 400], "forward": {"rev-vdW-DF2_zero_point_change_to_the_top_eV": -0.16, "rev-vdW-DF2_prefactor_over_the_top_at_300_°C_per_s": "1.8e+12", "log10_rate_constant_per_s": {"rev-vdW-DF2": [8.9, 9.5, 9.9], "r²SCAN+rVV10": [9.0, 9.6, 10.0], "optB88-vdW": [7.8, 8.6, 9.2], "RPBE": [7.5, 8.4, 9.0], "range": [1.5, 1.2, 1.0], "range_without_RPBE": [1.2, 1.0, 0.8]}}, "backward": {"rev-vdW-DF2_zero_point_change_to_the_top_eV": 0.02, "rev-vdW-DF2_prefactor_over_the_top_at_300_°C_per_s": "1.2e+13", "log10_rate_constant_per_s": {"rev-vdW-DF2": [-1.5, 1.1, 2.9], "r²SCAN+rVV10": [-3.4, -0.5, 1.6], "optB88-vdW": [-1.2, 1.3, 3.1], "RPBE": [-0.9, 1.6, 3.3], "range": [2.5, 2.1, 1.7], "range_without_RPBE": [2.2, 1.8, 1.5]}}, "from_the_gas": {"about": "Of an ideal gas that is trapped at every collision, and then either leaves or takes this step, on 15 sites a nm².", "collisions_per_site_and_s_at_10_Pa": [10000.0, 9500.0, 8700.0], "log10_chance_per_collision": {"rev-vdW-DF2": [0.0, 0.0, 0.0], "r²SCAN+rVV10": [0.0, 0.0, 0.0], "optB88-vdW": [0.0, 0.0, 0.0], "RPBE": [-3.7, -3.9, -4.1], "range": [3.7, 3.9, 4.1], "range_without_RPBE": [0.0, 0.0, 0.0]}}}, "in_rev-vdW-DF2": {"apart": {"(CH3)2NNH2*": "N to 1 W (×2)", "CH3N(CH2)NH2*": "C to 2 W; H to 1 W; N to 1 W (×2)", "H*": "H to 3 W"}, "along_the_path": {"before": {"eV_against_the_top_on_the_structures_mesh": -0.48, "parting_C1–H4_Å": 1.11, "bonded": "N to 1 W (×2)"}, "top": {"eV_against_the_top_on_the_structures_mesh": 0.0, "parting_C1–H4_Å": 1.41, "bonded": "C to 1 W; H to 1 W; N to 1 W (×2)"}, "after": {"eV_against_the_top_on_the_structures_mesh": -1.01, "parting_C1–H4_Å": 2.37, "bonded": "C to 1 W; H to 3 W; N to 1 W (×2)"}}, "at_the_top": {"bonds_to_the_slab_Å": {"C1–W(s)": [2.45], "H4–W(s)": [1.85], "N5–W(s)": [2.34], "N10–W(s)": [2.28]}, "own_bonds_Å": {"C1–N5": 1.48, "N5–C6": 1.48, "N5–N10": 1.47}, "bader_charge_e": -0.26, "bader_charges_e": {"C1": 0.07, "N5": -0.7, "C6": 0.28, "N10": -0.74}, "work_function_eV": {"clean": 5.02, "with_it": 3.69}, "d_band_centre_of_the_bonded_atoms_when_clean_eV": 0.0, "largest_move_of_a_slab_atom_Å": 0.09, "wavenumbers_cm-1": "1081i 120 126 161 208 270 305 336 445 474 509 579 671 756 773 919 998 1053 1089 1114 1150 1194 1270 1377 1393 1418 1434 1532 1723 2870 2909 3001 3001 3043 3205 3302", "structure_Å": "C1 0.00 0.00 2.37; H2 0.59 -0.28 3.27; H3 -1.00 -0.43 2.48; H4 1.09 -0.31 1.54; N5 -0.13 1.47 2.26; C6 -0.89 2.05 3.39; H7 -0.94 3.14 3.25; H8 -1.90 1.65 3.36; H9 -0.40 1.79 4.35; N10 1.24 2.02 2.21; H11 1.82 1.58 2.94; H12 1.16 3.02 2.41; W(s) 0.09 -0.74 0.04; W(s) -0.87 1.89 0.08; W(s) 1.95 1.87 0.05"}}, "notes": ["No barrier was sought between the gas and its adsorbed state."], "run_times": ["a search for a fragment's poses with the learned potential PET-MAD (76 atoms): 262 s on 16 vCPUs (AMD EPYC).", "a search for a step's saddles with the learned potential PET-MAD (76 atoms): 905 s on 16 vCPUs (Intel Xeon).", "rev-vdW-DF2 search for a saddle and its ends in our DFT code, with the learned potential PET-MAD choosing the steps (76 atoms): 1,334 s on 16 vCPUs (AMD EPYC).", "rev-vdW-DF2 relaxation of a slab in our DFT code (64 atoms): 78 s on 16 vCPUs (Intel Xeon).", "rev-vdW-DF2 single point on a slab in our DFT code, with a search for lower electronic states, 3 runs (64 to 76 atoms): 122 to 428 s each on 16 vCPUs (AMD EPYC, Intel Xeon).", "r²SCAN+rVV10 single point on a slab in our DFT code, with a search for lower electronic states, 2 runs (64 to 76 atoms): 151 to 201 s each on 16 vCPUs (AMD EPYC).", "optB88-vdW single point on a slab in our DFT code, with a search for lower electronic states, 2 runs (64 to 76 atoms): 45 to 209 s each on 16 vCPUs (AMD EPYC, Intel Xeon).", "RPBE single point on a slab in our DFT code, with a search for lower electronic states, 2 runs (64 to 76 atoms): 29 to 51 s each on 16 vCPUs (AMD EPYC).", "searches for saddles and their ends with a learned potential, and not DFT (76 atoms): 13 s on one shared H100.", "rev-vdW-DF2 force constants of an adsorbate by finite differences in our DFT code, 2 runs (76 atoms): 1,182 to 1,996 s each on 16 vCPUs (AMD EPYC, Intel Xeon)."]}